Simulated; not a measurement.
{"material": "Pt(111) on WO₃(−101) (monoclinic tungsten trioxide structure)", "family": "metal films on oxides and halides", "design": {"metal": "Pt(111)", "substrate": "WO3(-101)"}, "interface": "Pt(111) on WO₃(−101) (monoclinic tungsten trioxide structure)", "metal_structure": "fcc", "model": "A clean film on a clean face, at 0 K. It is strained to a common cell with at least six of its atoms to a layer, and never to a smaller one or a multiple of that, even where the two lattices match, so it usually meets the face at many different sites. The work of adhesion is the work to part them, or twice the metal's surface energy if that is less. The contact angle follows from it by the Young–Dupré equation.", "method": "r²SCAN+rVV10 with PAW at 450 eV, in the DFT code. The learned potential PET-MAD searched for the face's reconstruction and the film's placing, and DFT relaxed the lowest that it found, with the ceramic's lower half held and the film's outer layers rigid. There is no dipole correction. Each material's crystal and surface energy, and an insulator's band edges, were calculated once beforehand, and aren't among this design's timed runs.", "check_against_measurements": {"summary": "The work of adhesion was compared with published wetting, mostly read at second hand (Harding 1970, Ogino 1973, Li 1992, Gladkikh 2015, and others). Nearly all is of liquid drops, whose works were divided by 0.78, the median ratio of the liquids' measured tensions to the calculated surface energies. On 46 pairs, changes were 0.73 J/m² off, against 0.84 for predicting none, but changes of substrate alone were no better than predicting none, and Fe, Co and Ni on silica came out about 1 J/m² too low. So the least change is supported only for a change of metal. A single contact angle, fitted to all pairs, does better, at 0.60. Pairs that reacted in the laboratory were left out, though some are allowed here, such as Ti on MgO. The angle was not scored, and the height and the barrier are unchecked. Three pairs that were found later, on Y₂O₃ and BaTiO₃, were missed by 0.4 to 0.6 J/m², and leave those figures nearly as they are. Only 16 of the listed crystals were compared, so the rest are unchecked, as are films of Sb, Bi and compounds.", "properties": {"work of adhesion": {"bar": "missed, with an error in a change of 0.73 J/m² where at most 0.45 was allowed, and 73% of signs right where 80% were needed", "least_change_taken_as_resolved": "0.8 J/m²"}}, "failed": {"a work of adhesion's change between two substrates": "an error in a change of 0.68 J/m², against a bar of 0.45 and 0.60 for predicting no change"}}, "warnings": ["A barrier below about 1 eV may be no barrier at all, since r²SCAN's Fermi level stops near its own conduction edge, which lies up to 0.8 eV below HSE06's.", "There is no Hubbard U, and no spin unless the metal is a magnet, so electrons that pass to the oxide's cations are poorly described."], "work_of_adhesion_J_per_m2": 0.43, "work_to_part_J_per_m2": 0.43, "work_to_part_before_sides_relax_J_per_m2": 0.73, "work_to_part_by_PET_MAD_J_per_m2": 0.39, "given_back_as_sides_relax_J_per_m2": {"film": 0.02, "ceramic": 0.28}, "contact_angle_degrees": 143, "metal_surface_energy_J_per_m2": 2.1, "ceramic_surface_energy_mean_of_both_faces_J_per_m2": 0.78, "first_layer_above_highest_ceramic_atom_angstrom": 2.01, "first_layer_to_nearest_ceramic_atom": {"Pt–W": {"least_angstrom": 3.74, "mean_angstrom": 4.42, "film_atoms": 17, "film_atoms_near_the_least": 4, "near_means_within_angstrom": 0.35}, "Pt–O": {"least_angstrom": 2.02, "mean_angstrom": 3.07, "film_atoms": 17, "film_atoms_near_the_least": 4, "near_means_within_angstrom": 0.35}}, "in_the_top_angstrom_of_a_cell_of_the_bare_face": "2 O", "area_angstrom2": 113.3, "film_principal_strains": [0.0208, -0.022], "angle_as_laid_between_film_shortest_in_plane_bond_and_face_shortest_repeat_degrees": 18.9, "k_mesh": [4, 2, 1], "electron_barrier_with_HSE06_edges_eV": 0.11, "ceramic_HSE06_gap_on_its_mesh_eV": 3.1, "barrier_range_over_the_middle_atoms_eV": 0.54, "barrier_definition": "The bulk's HSE06 conduction edge, lined up on the electrostatic potential at the slab's middle atoms, less the slab's r²SCAN+rVV10 Fermi level. The range is the span of those atoms' line-ups. That span is between single sites of a thin, relaxed slab, and isn't the mean's error. In 173 test designs the innermost atoms alone moved the mean by at most about 0.25 eV.", "bulk_HSE06_and_r2SCAN_edges_seconds_on_16_CPUs": 1172, "crystals": ["WO₃ is indexed in P21/c, with a = 7.277 Å, b = 7.432 Å, c = 10.402 Å, β = 132.9°, as DFT relaxed it. It started from the Crystallography Open Database's entry 2106382, which PET-MAD relaxed first."], "structure_relaxed_by_PET_MAD": {"cell_angstrom": [[0.0, 7.432, 0.0], [-15.239, 0.0, 0.0], [0.0, 0.0, 36.216]], "elements": ["W", "W", "W", "W", "O", "O", "O", "O", "O", "O", "O", "O", "O", "O", "O", "O", "O", "O", "O", "O", "O", "O", "O", "O", "O", "O", "O", "O", "W", "W", "W", "W", "W", "W", "W", "W", "O", "O", "O", "O", "O", "O", "O", "O", "O", "O", "O", "O", "O", "O", "O", "O", "O", "O", "O", "O", "O", "O", "O", "O", "W", "W", "W", "W", "W", "W", "W", "W", "O", "O", "O", "O", "O", "O", "O", "O", "O", "O", "O", "O", "O", "O", "O", "O", "O", "O", "O", "O", "O", "O", "O", "O", "W", "W", "W", "W", "W", "W", "W", "W", "O", "O", "O", "O", "O", "O", "O", "O", "O", "O", "O", "O", "O", "O", "O", "O", "O", "O", "O", "O", "O", "O", "O", "O", "W", "W", "W", "W", "Pt", "Pt", "Pt", "Pt", "Pt", "Pt", "Pt", "Pt", "Pt", "Pt", "Pt", "Pt", "Pt", "Pt", "Pt", "Pt", "Pt", "Pt", "Pt", "Pt", "Pt", "Pt", "Pt", "Pt", "Pt", "Pt", "Pt", "Pt", "Pt", "Pt", "Pt", "Pt", "Pt", "Pt", "Pt", "Pt", "Pt", "Pt", "Pt", "Pt", "Pt", "Pt", "Pt", "Pt", "Pt", "Pt", "Pt", "Pt", "Pt", "Pt", "Pt", "Pt", "Pt", "Pt", "Pt", "Pt", "Pt", "Pt", "Pt", "Pt", "Pt", "Pt", "Pt", "Pt", "Pt", "Pt", "Pt", "Pt"], "positions_angstrom": [[-3.199, 3.783, 7.18], [-10.818, 3.783, 7.18], [-3.421, 0.087, 7.182], [-11.04, 0.087, 7.182], [-3.081, 5.615, 7.352], [-10.7, 5.615, 7.352], [-3.549, 0.102, 5.5], [-11.168, 0.102, 5.5], [-10.736, 3.643, 5.501], [-3.116, 3.643, 5.501], [-3.531, 1.896, 7.521], [-11.15, 1.896, 7.521], [-4.948, 3.947, 8.006], [-12.568, 3.947, 8.006], [-5.064, 7.19, 8.013], [-12.684, 7.19, 8.013], [-1.636, 0.184, 7.977], [-9.256, 0.184, 7.977], [-1.534, 3.516, 8.002], [-9.154, 3.516, 8.002], [-1.716, 5.498, 9.701], [-9.336, 5.498, 9.701], [-7.039, 3.962, 9.605], [-14.658, 3.962, 9.605], [-7.199, 7.054, 9.626], [-14.818, 7.054, 9.626], [-5.478, 1.789, 9.605], [-13.097, 1.789, 9.605], [-1.616, 7.284, 9.821], [-9.236, 7.284, 9.821], [-5.035, 3.512, 9.832], [-12.655, 3.512, 9.832], [-5.47, 7.227, 9.907], [-13.09, 7.227, 9.907], [-1.115, 3.585, 9.886], [-8.735, 3.585, 9.886], [-4.997, 5.517, 10.19], [-12.616, 5.517, 10.19], [-3.28, 3.38, 10.058], [-10.899, 3.38, 10.058], [-3.351, 0.192, 10.033], [-10.971, 0.192, 10.033], [-1.067, 1.796, 10.076], [-8.686, 1.796, 10.076], [-1.172, 7.16, 11.707], [-8.792, 7.16, 11.707], [-1.157, 3.978, 11.703], [-8.776, 3.978, 11.703], [-5.533, 3.433, 11.713], [-13.153, 3.433, 11.713], [-5.512, 0.277, 11.705], [-13.131, 0.277, 11.705], [-5.001, 5.64, 13.18], [-12.62, 5.64, 13.18], [-3.254, 0.377, 13.228], [-10.873, 0.377, 13.228], [-3.35, 3.508, 13.229], [-10.969, 3.508, 13.229], [-1.046, 1.931, 13.272], [-8.666, 1.931, 13.272], [-5.446, 3.93, 13.497], [-13.065, 3.93, 13.497], [-1.131, 0.16, 13.502], [-8.751, 0.16, 13.502], [-1.663, 3.876, 13.569], [-9.283, 3.876, 13.569], [-4.968, 0.214, 13.574], [-12.588, 0.214, 13.574], [-1.736, 5.645, 13.792], [-9.355, 5.647, 13.803], [-7.068, 7.236, 13.865], [-14.685, 7.241, 13.862], [-7.152, 4.088, 13.865], [-14.775, 4.079, 13.86], [-5.415, 1.924, 13.864], [-13.021, 1.924, 13.888], [-4.822, 3.938, 15.383], [-12.465, 4.003, 15.398], [-4.882, 7.23, 15.416], [-12.495, 7.177, 15.407], [-1.695, 0.237, 15.403], [-9.321, 0.282, 15.396], [-1.632, 3.484, 15.418], [-9.247, 3.467, 15.413], [-1.58, 5.538, 17.144], [-9.203, 5.55, 17.049], [-7.022, 3.836, 16.937], [-14.653, 3.871, 16.979], [-7.137, 7.236, 16.956], [-14.752, 7.202, 16.953], [-5.318, 1.839, 17.115], [-12.905, 1.839, 16.967], [-1.638, 7.358, 17.19], [-9.263, 7.367, 17.17], [-4.917, 3.635, 17.163], [-12.537, 3.61, 17.17], [-5.396, 7.327, 17.242], [-13.009, 7.305, 17.22], [-1.144, 3.61, 17.23], [-8.754, 3.629, 17.237], [-5.037, 5.538, 17.455], [-12.66, 5.55, 17.544], [-3.204, 3.488, 17.549], [-10.822, 3.52, 17.566], [-3.342, 0.149, 17.577], [-10.963, 0.146, 17.577], [-1.12, 1.802, 17.42], [-8.792, 1.821, 17.476], [-1.13, 7.324, 19.161], [-8.732, 7.165, 19.139], [-1.004, 3.817, 19.166], [-8.526, 3.981, 19.131], [-5.423, 3.633, 19.153], [-13.096, 3.423, 19.123], [-5.618, 0.067, 19.162], [-13.243, 0.315, 19.11], [-6.898, 5.603, 20.379], [-14.467, 5.626, 19.675], [-14.946, 7.073, 21.785], [-7.557, 7.748, 21.825], [-6.641, 3.34, 21.819], [-14.394, 4.058, 21.789], [-14.946, 1.907, 20.336], [-7.297, 1.89, 19.767], [-6.92, 3.766, 20.12], [-14.589, 3.858, 20.045], [-14.832, 0.102, 20.082], [-7.259, 0.085, 20.096], [-10.722, 8.489, 23.825], [-9.841, 13.243, 23.844], [-8.956, 10.647, 23.882], [-13.358, 8.922, 23.899], [-12.455, 13.776, 23.875], [-11.581, 11.128, 23.844], [-16.12, 9.346, 23.889], [-15.209, 6.74, 23.825], [-14.289, 11.479, 23.844], [-18.748, 9.835, 23.82], [-17.9, 7.193, 23.834], [-17.017, 11.964, 23.861], [-21.427, 10.271, 23.818], [-20.525, 7.629, 23.899], [-19.64, 12.477, 23.874], [-23.304, 7.953, 23.832], [-22.358, 12.848, 23.935], [-10.364, 10.29, 26.19], [-9.421, 7.684, 26.115], [-8.573, 12.478, 26.198], [-13.07, 10.762, 26.151], [-12.131, 8.12, 26.201], [-11.261, 12.922, 26.194], [-15.725, 11.188, 26.166], [-14.834, 8.569, 26.201], [-13.946, 13.382, 26.15], [-18.413, 11.612, 26.197], [-17.546, 8.99, 26.19], [-16.59, 13.813, 26.118], [-21.103, 12.07, 26.211], [-20.257, 9.465, 26.098], [-19.303, 6.817, 26.202], [-22.905, 9.863, 26.166], [-22.004, 7.248, 26.194], [-10.025, 12.024, 28.45], [-9.128, 9.401, 28.45], [-8.232, 6.778, 28.45], [-12.714, 12.462, 28.45], [-11.818, 9.838, 28.45], [-10.921, 7.215, 28.45], [-15.403, 12.899, 28.45], [-14.507, 10.276, 28.45], [-13.61, 7.652, 28.45], [-18.092, 13.336, 28.45], [-17.196, 10.713, 28.45], [-16.299, 8.09, 28.45], [-20.782, 13.773, 28.45], [-19.885, 11.15, 28.45], [-18.989, 8.527, 28.45], [-22.574, 11.587, 28.45], [-21.678, 8.964, 28.45], [-10.622, 8.818, 30.716], [-9.726, 13.627, 30.716], [-8.83, 11.004, 30.716], [-13.312, 9.255, 30.716], [-12.415, 14.065, 30.716], [-11.519, 11.441, 30.716], [-16.001, 9.693, 30.716], [-15.104, 7.069, 30.716], [-14.208, 11.879, 30.716], [-18.69, 10.13, 30.716], [-17.794, 7.507, 30.716], [-16.897, 12.316, 30.716], [-21.379, 10.567, 30.716], [-20.483, 7.944, 30.716], [-19.586, 12.753, 30.716], [-23.172, 8.381, 30.716], [-22.276, 13.19, 30.716]]}, "structure_relaxed_by_DFT": {"cell_angstrom": [[0.0, 7.432, 0.0], [-15.239, 0.0, 0.0], [0.0, 0.0, 36.216]], "elements": ["W", "W", "W", "W", "O", "O", "O", "O", "O", "O", "O", "O", "O", "O", "O", "O", "O", "O", "O", "O", "O", "O", "O", "O", "O", "O", "O", "O", "W", "W", "W", "W", "W", "W", "W", "W", "O", "O", "O", "O", "O", "O", "O", "O", "O", "O", "O", "O", "O", "O", "O", "O", "O", "O", "O", "O", "O", "O", "O", "O", "W", "W", "W", "W", "W", "W", "W", "W", "O", "O", "O", "O", "O", "O", "O", "O", "O", "O", "O", "O", "O", "O", "O", "O", "O", "O", "O", "O", "O", "O", "O", "O", "W", "W", "W", "W", "W", "W", "W", "W", "O", "O", "O", "O", "O", "O", "O", "O", "O", "O", "O", "O", "O", "O", "O", "O", "O", "O", "O", "O", "O", "O", "O", "O", "W", "W", "W", "W", "Pt", "Pt", "Pt", "Pt", "Pt", "Pt", "Pt", "Pt", "Pt", "Pt", "Pt", "Pt", "Pt", "Pt", "Pt", "Pt", "Pt", "Pt", "Pt", "Pt", "Pt", "Pt", "Pt", "Pt", "Pt", "Pt", "Pt", "Pt", "Pt", "Pt", "Pt", "Pt", "Pt", "Pt", "Pt", "Pt", "Pt", "Pt", "Pt", "Pt", "Pt", "Pt", "Pt", "Pt", "Pt", "Pt", "Pt", "Pt", "Pt", "Pt", "Pt", "Pt", "Pt", "Pt", "Pt", "Pt", "Pt", "Pt", "Pt", "Pt", "Pt", "Pt", "Pt", "Pt", "Pt", "Pt", "Pt", "Pt"], "positions_angstrom": [[-3.199, 3.783, 7.18], [-10.818, 3.783, 7.18], [-3.421, 0.087, 7.182], [-11.04, 0.087, 7.182], [-3.081, 5.615, 7.352], [-10.7, 5.615, 7.352], [-3.549, 0.102, 5.5], [-11.168, 0.102, 5.5], [-10.736, 3.643, 5.501], [-3.116, 3.643, 5.501], [-3.531, 1.896, 7.521], [-11.15, 1.896, 7.521], [-4.948, 3.947, 8.006], [-12.568, 3.947, 8.006], [-5.064, 7.19, 8.013], [-12.684, 7.19, 8.013], [-1.636, 0.184, 7.977], [-9.256, 0.184, 7.977], [-1.534, 3.516, 8.002], [-9.154, 3.516, 8.002], [-1.716, 5.498, 9.701], [-9.336, 5.498, 9.701], [-7.039, 3.962, 9.605], [-14.658, 3.962, 9.605], [-7.199, 7.054, 9.626], [-14.818, 7.054, 9.626], [-5.478, 1.789, 9.605], [-13.097, 1.789, 9.605], [-1.616, 7.284, 9.821], [-9.236, 7.284, 9.821], [-5.035, 3.512, 9.832], [-12.655, 3.512, 9.832], [-5.47, 7.227, 9.907], [-13.09, 7.227, 9.907], [-1.115, 3.585, 9.886], [-8.735, 3.585, 9.886], [-4.997, 5.517, 10.19], [-12.616, 5.517, 10.19], [-3.28, 3.38, 10.058], [-10.899, 3.38, 10.058], [-3.351, 0.192, 10.033], [-10.971, 0.192, 10.033], [-1.067, 1.796, 10.076], [-8.686, 1.796, 10.076], [-1.172, 7.16, 11.707], [-8.792, 7.16, 11.707], [-1.157, 3.978, 11.703], [-8.776, 3.978, 11.703], [-5.533, 3.433, 11.713], [-13.153, 3.433, 11.713], [-5.512, 0.277, 11.705], [-13.131, 0.277, 11.705], [-5.001, 5.64, 13.18], [-12.62, 5.64, 13.18], [-3.254, 0.377, 13.228], [-10.873, 0.377, 13.228], [-3.35, 3.508, 13.229], [-10.969, 3.508, 13.229], [-1.046, 1.931, 13.272], [-8.666, 1.931, 13.272], [-5.446, 3.93, 13.497], [-13.065, 3.93, 13.497], [-1.131, 0.16, 13.502], [-8.751, 0.16, 13.502], [-1.663, 3.876, 13.569], [-9.283, 3.876, 13.569], [-4.968, 0.214, 13.574], [-12.588, 0.214, 13.574], [-1.738, 5.655, 13.777], [-9.358, 5.657, 13.793], [-7.066, 7.228, 13.854], [-14.68, 7.232, 13.849], [-7.158, 4.098, 13.853], [-14.78, 4.089, 13.846], [-5.423, 1.936, 13.856], [-13.031, 1.933, 13.877], [-4.8, 3.977, 15.349], [-12.472, 4.02, 15.379], [-4.882, 7.237, 15.392], [-12.483, 7.181, 15.384], [-1.694, 0.272, 15.384], [-9.337, 0.321, 15.366], [-1.641, 3.495, 15.4], [-9.255, 3.462, 15.387], [-1.638, 5.574, 17.085], [-9.254, 5.574, 17.002], [-7.02, 3.916, 16.851], [-14.662, 3.926, 16.992], [-7.157, 7.212, 16.878], [-14.751, 7.21, 16.958], [-5.354, 1.872, 17.036], [-12.926, 1.861, 16.923], [-1.683, 7.409, 17.195], [-9.277, 7.403, 17.149], [-4.912, 3.687, 17.141], [-12.509, 3.633, 17.174], [-5.44, 7.379, 17.234], [-13.012, 7.338, 17.218], [-1.151, 3.666, 17.236], [-8.725, 3.67, 17.234], [-5.007, 5.577, 17.434], [-12.614, 5.569, 17.509], [-3.211, 3.491, 17.554], [-10.797, 3.498, 17.556], [-3.381, 0.229, 17.581], [-10.967, 0.228, 17.568], [-1.12, 1.836, 17.403], [-8.731, 1.838, 17.451], [-1.177, 7.315, 19.118], [-8.752, 7.158, 19.087], [-1.038, 3.884, 19.15], [-8.461, 4.013, 19.08], [-5.466, 3.637, 19.08], [-13.047, 3.458, 19.085], [-5.749, 0.122, 19.124], [-13.204, 0.32, 19.094], [-6.931, 5.612, 20.446], [-14.465, 5.645, 19.615], [-15.038, 7.122, 21.7], [-7.932, 7.681, 21.809], [-6.212, 3.386, 21.769], [-14.328, 4.043, 21.711], [-14.95, 1.928, 20.187], [-7.364, 1.916, 19.948], [-6.872, 3.733, 20.164], [-14.58, 3.854, 19.991], [-14.845, 0.096, 20.008], [-7.353, 0.033, 20.152], [-10.635, 8.692, 23.829], [-9.751, 13.46, 23.843], [-8.869, 10.883, 23.814], [-13.293, 9.134, 23.855], [-12.379, 13.971, 23.828], [-11.515, 11.322, 23.821], [-16.023, 9.559, 23.855], [-15.098, 6.964, 23.76], [-14.214, 11.741, 23.763], [-18.668, 10.017, 23.814], [-17.814, 7.383, 23.822], [-16.932, 12.167, 23.836], [-21.36, 10.461, 23.758], [-20.456, 7.817, 23.831], [-19.574, 12.668, 23.846], [-23.165, 8.259, 23.765], [-22.284, 13.059, 23.886], [-10.351, 10.243, 26.113], [-9.442, 7.62, 26.095], [-8.557, 12.414, 26.117], [-13.042, 10.697, 26.1], [-12.135, 8.06, 26.126], [-11.249, 12.87, 26.12], [-15.719, 11.127, 26.105], [-14.828, 8.48, 26.1], [-13.943, 13.293, 26.037], [-18.41, 11.566, 26.118], [-17.527, 8.941, 26.117], [-16.611, 13.758, 26.074], [-21.104, 11.985, 26.115], [-20.223, 9.401, 26.058], [-19.307, 6.763, 26.132], [-22.902, 9.771, 26.028], [-21.994, 7.187, 26.111], [-10.052, 11.818, 28.347], [-9.156, 9.195, 28.347], [-8.26, 6.572, 28.347], [-12.742, 12.255, 28.347], [-11.845, 9.632, 28.347], [-10.949, 7.009, 28.347], [-15.431, 12.692, 28.347], [-14.534, 10.069, 28.347], [-13.638, 7.446, 28.347], [-18.12, 13.13, 28.347], [-17.224, 10.506, 28.347], [-16.327, 7.883, 28.347], [-20.809, 13.567, 28.347], [-19.913, 10.944, 28.347], [-19.016, 8.32, 28.347], [-22.602, 11.381, 28.347], [-21.706, 8.758, 28.347], [-10.65, 8.612, 30.614], [-9.754, 13.421, 30.614], [-8.857, 10.798, 30.614], [-13.339, 9.049, 30.614], [-12.443, 13.858, 30.614], [-11.546, 11.235, 30.614], [-16.028, 9.486, 30.614], [-15.132, 6.863, 30.614], [-14.236, 11.672, 30.614], [-18.718, 9.923, 30.614], [-17.821, 7.3, 30.614], [-16.925, 12.109, 30.614], [-21.407, 10.36, 30.614], [-20.51, 7.737, 30.614], [-19.614, 12.546, 30.614], [-23.2, 8.174, 30.614], [-22.303, 12.984, 30.614]]}, "notes_on_the_results": {"warnings": ["The ceramic's top, from which the height is taken, is at its highest O, and 0.24 Å above the bare face's. Of the atoms in its outer 1 Å, 4 of 4 O have risen by 0.13 to 0.24 Å."]}, "run_times": ["search of a film's placings with PET-MAD (196 atoms): 234 s on 16 vCPUs (AMD EPYC).", "r²SCAN+rVV10 relaxation of a slab, 5 runs (68 to 196 atoms): 106 to 2,919 s each on 16 vCPUs (AMD EPYC, Intel Xeon).", "r²SCAN+rVV10 levels of a slab (196 atoms): 298 s on 16 vCPUs (AMD EPYC)."]}